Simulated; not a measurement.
{"formula": "K2ZrS3", "space_group": "Cmcm", "property": "band gap", "method": {"name": "HSE06, without phonons or spin–orbit coupling, but for the values that name the coupling", "program": "dft", "known_error": "In our tests on 150 semiconductors to which it gave 1 to 4 eV, HSE06 missed the measured gap by 0.3 eV on average, and was up to about 1 eV too narrow in ionic ones."}, "notes": ["Coordinates of k are in the reciprocal axes of the conventional cell."], "values": {"band_gap_eV": 2.49, "gap_type": "direct", "valence_top_at": "zone-boundary point k = (1, 0, 0)", "conduction_bottom_at": "zone-boundary point k = (1, 0, 0)", "least_direct_gap_eV": 2.49, "band_gap_with_spin_orbit_eV": 2.49}, "structure": {"cell": {"a": 11.901, "b": 8.382, "c": 6.831}, "sites": [["K", "8g", 0.1623, 0.1657, 0.25], ["Zr", "4c", 0, 0.5896, 0.25], ["S", "4c", 0, 0.8681, 0.25], ["S", "8e", 0.3557, 0, 0]], "relaxed_in": "r²SCAN+rVV10", "starting_structure": "a calculated one from the Open Quantum Materials Database"}, "ground_state": {"method": "r²SCAN+rVV10", "program": "dft", "energy_above_hull_meV_per_atom": 24, "band_gap_eV": 1.91, "magnetic_order": "none"}, "notes_on_the_results": {"notes": ["Spin–orbit coupling doesn't change the gap in r²SCAN on this structure, and so is taken not to change HSE06's.", "The remaining notes are on the crystal's structure and ground state.", "The crystal lies 24 meV per atom above another structure of this formula, one built by analogy with a form of Na₂ZrS₃, in space group C2/m."]}, "run_times": {"this_property": ["HSE06 single point with band energies (12 atoms, 36 k-points, bands at 1 k-point): 20 s on 16 vCPUs (Intel Xeon).", "r²SCAN single point, 2 runs (12 atoms): 10 s (128 k-points) and 15 s (36 k-points) on 4 vCPUs.", "r²SCAN single point with band energies (12 atoms, 36 k-points, bands at 58 k-points): 4 s on 16 vCPUs (AMD EPYC).", "r²SCAN single point with band energies (12 atoms, 36 k-points, bands at 20 k-points): 8 s on 4 vCPUs (AMD EPYC).", "r²SCAN+SOC single point with band energies (12 atoms, 36 k-points, with a search for the band edges over many further k-points): 22 s on 16 vCPUs (Intel Xeon).", "Together these used 14 vCPU-minutes.", "Of these, the runs added for a study of the band edges with spin–orbit coupling (methods run: r²SCAN, r²SCAN+SOC) used 9.1 vCPU-minutes.", "A calculation may also rest on runs that weren't added for it."]}}